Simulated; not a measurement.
{"material": "amorphous B₀.₉Ti₀.₁O₁.₅₅ on 4H-SiC", "family": "amorphous insulators on GaN and silicon carbide", "design": {"channel": "4H-SiC", "host": "B", "guest": "Ti", "share": 0.1, "nitrogen": 0}, "what": "one periodic stack of amorphous B₀.₉Ti₀.₁O₁.₅₅ and 4H-SiC(0001), with two interfaces", "formula": "Ti5B42C120H24O85Si120", "method": "Quenched from the melt with the learned potential PET-MAD, and partly relaxed in r²SCAN with the channel's inner planes held. The barriers use this stack's line-up, HSE06 edges for the channel, and dielectric-dependent PBE0 edges for the vibrating glass. The channel is two mirrored halves, whose backs are capped with hydrogen and face each other across a gap.", "check_against_measurements": {"summary": "Barriers for holes were compared with 18 photoemission values from three groups, mostly of simple oxides on GaN. A change of insulator within one group's values was 0.63 eV off, against 1.03 eV for predicting no change, but among the metal oxides alone it was hardly better than predicting no change. Barriers for electrons failed the same check (1.6 eV off, no better than no change), and oxynitrides, the interface's own dipole and the other properties are unchecked.", "properties": {"barrier for holes": {"bar": "missed, with an error in a change of 0.63 eV, where 0.5 was allowed and predicting no change gives 1.03", "least_change_taken_as_resolved": "0.65 eV"}}, "failed": {"barrier for electrons": "an error in a change of 1.63 eV, against a bar of 0.50 and 1.60 for predicting no change"}}, "known_limit": "Against 12 measured cases on GaN and SiC, ten of this method's conduction edges were within about 0.8 eV, as often high as low. MgO's was about 3 eV too low, and that of an oxide of Al and Ti 1.5 eV too high. So a change in the barrier for electrons between insulators was no better than predicting none.", "caveats": ["By our own rule, a cell is partly crystallised if its cations' strongest Bragg peak is over half a perfect crystal's. Glassy ones have 0.15 to 0.4 of it, and some lie between.", "The hybrid's gaps of these glasses can miss those of real films by about 2 eV either way. Silica's is 9.9 eV against a measured 8.9 (Afanas'ev and Stesmans, 2000), and MgO's barriers on GaN are 2.3 eV for holes and 0.1 for electrons, against a measured 1.2 and 2.8 (Supardan and colleagues, 2019)."], "quench_ps": 13.8, "partly_crystallised": false, "strongest_bragg_peak_of_the_cations": 0.114, "barriers_ev": {"electrons": 2.42, "holes": 3.114}, "r2scan_gap_at_one_k_point_ev": 3.024, "largest_force_left_ev_angstrom": 0.103, "structure_from_learned_potential": {"lattice_angstrom": [[9.228, 5.328, 0.0], [-9.228, 5.328, 0.0], [0.0, 0.0, 47.336]], "sites_fractional": [["Si", 0.9947, 0.5005, 0.577], ["Si", 0.1579, 0.8328, 0.5787], ["Si", 0.9929, 0.9988, 0.5787], ["Si", 0.1597, 0.3325, 0.5791], ["Si", 0.331, 0.6637, 0.5787], ["Si", 0.337, 0.1766, 0.58], ["Si", 0.4991, 0.4977, 0.5786], ["Si", 0.6701, 0.8378, 0.5787], ["Si", 0.4933, 0.9961, 0.5809], ["Si", 0.672, 0.3383, 0.5778], ["Si", 0.8353, 0.6694, 0.5772], ["Si", 0.838, 0.1722, 0.5785], ["C", 0.1652, 0.6682, 0.5661], ["C", 0.3296, 0.002, 0.5677], ["C", 0.1644, 0.1665, 0.5671], ["C", 0.3306, 0.4968, 0.566], ["C", 0.4991, 0.8329, 0.5667], ["C", 0.5033, 0.3348, 0.5649], ["C", 0.6654, 0.6677, 0.5663], ["C", 0.8324, 0.0039, 0.5647], ["C", 0.6644, 0.1645, 0.5674], ["C", 0.8327, 0.5032, 0.5635], ["C", 0.9977, 0.8368, 0.5642], ["C", 0.9992, 0.3366, 0.5642], ["Si", 0.1664, 0.6669, 0.5258], ["Si", 0.3327, 0.0007, 0.5266], ["Si", 0.1663, 0.1665, 0.5263], ["Si", 0.3325, 0.499, 0.5259], ["Si", 0.5, 0.8335, 0.5262], ["Si", 0.5006, 0.3335, 0.5255], ["Si", 0.6662, 0.6667, 0.5259], ["Si", 0.8333, 0.0009, 0.5253], ["Si", 0.6659, 0.1655, 0.5263], ["Si", 0.833, 0.5005, 0.5247], ["Si", 0.9998, 0.8343, 0.5251], ["Si", 1.0, 0.3338, 0.5251], ["C", 0.1667, 0.5, 0.5126], ["C", 0.3333, 0.8333, 0.5126], ["C", 0.1667, 1.0, 0.5126], ["C", 0.3333, 0.3333, 0.5126], ["C", 0.5, 0.6667, 0.5126], ["C", 0.5, 0.1667, 0.5126], ["C", 0.6667, 0.5, 0.5126], ["C", 0.8333, 0.8333, 0.5126], ["C", 0.6667, 1.0, 0.5126], ["C", 0.8333, 0.3333, 0.5126], ["C", 0.0, 0.6667, 0.5126], ["C", 0.0, 0.1667, 0.5126], ["Si", 0.1667, 0.5, 0.4725], ["Si", 0.3333, 0.8333, 0.4725], ["Si", 0.1667, 1.0, 0.4725], ["Si", 0.3333, 0.3333, 0.4725], ["Si", 0.5, 0.6667, 0.4725], ["Si", 0.5, 0.1667, 0.4725], ["Si", 0.6667, 0.5, 0.4725], ["Si", 0.8333, 0.8333, 0.4725], ["Si", 0.6667, 1.0, 0.4725], ["Si", 0.8333, 0.3333, 0.4725], ["Si", 0.0, 0.6667, 0.4725], ["Si", 0.0, 0.1667, 0.4725], ["C", 0.1667, 0.6667, 0.4592], ["C", 0.3333, 0.0, 0.4592], ["C", 0.1667, 0.1667, 0.4592], ["C", 0.3333, 0.5, 0.4592], ["C", 0.5, 0.8333, 0.4592], ["C", 0.5, 0.3333, 0.4592], ["C", 0.6667, 0.6667, 0.4592], ["C", 0.8333, 0.0, 0.4592], ["C", 0.6667, 0.1667, 0.4592], ["C", 0.8333, 0.5, 0.4592], ["C", 0.0, 0.8333, 0.4592], ["C", 0.0, 0.3333, 0.4592], ["Si", 0.1667, 0.6667, 0.4193], ["Si", 0.3333, 0.0, 0.4193], ["Si", 0.1667, 0.1667, 0.4193], ["Si", 0.3333, 0.5, 0.4193], ["Si", 0.5, 0.8333, 0.4193], ["Si", 0.5, 0.3333, 0.4193], ["Si", 0.6667, 0.6667, 0.4193], ["Si", 0.8333, 0.0, 0.4193], ["Si", 0.6667, 0.1667, 0.4193], ["Si", 0.8333, 0.5, 0.4193], ["Si", 0.0, 0.8333, 0.4193], ["Si", 0.0, 0.3333, 0.4193], ["C", 1.0, 0.5, 0.4062], ["C", 0.1667, 0.8333, 0.4062], ["C", 0.0, 0.0, 0.4062], ["C", 0.1667, 0.3333, 0.4062], ["C", 0.3333, 0.6667, 0.4062], ["C", 0.3333, 0.1667, 0.4062], ["C", 0.5, 0.5, 0.4062], ["C", 0.6667, 0.8333, 0.4062], ["C", 0.5, 1.0, 0.4062], ["C", 0.6667, 0.3333, 0.4062], ["C", 0.8333, 0.6667, 0.4062], ["C", 0.8333, 0.1667, 0.4062], ["Si", 1.0, 0.5, 0.3662], ["Si", 0.1667, 0.8333, 0.3662], ["Si", 0.0, 0.0, 0.3662], ["Si", 0.1667, 0.3333, 0.3662], ["Si", 0.3333, 0.6667, 0.3662], ["Si", 0.3333, 0.1667, 0.3662], ["Si", 0.5, 0.5, 0.3662], ["Si", 0.6667, 0.8333, 0.3662], ["Si", 0.5, 1.0, 0.3662], ["Si", 0.6667, 0.3333, 0.3662], ["Si", 0.8333, 0.6667, 0.3662], ["Si", 0.8333, 0.1667, 0.3662], ["C", 0.1667, 0.6667, 0.3528], ["C", 0.3333, 0.0, 0.3528], ["C", 0.1667, 0.1667, 0.3528], ["C", 0.3333, 0.5, 0.3528], ["C", 0.5, 0.8333, 0.3528], ["C", 0.5, 0.3333, 0.3528], ["C", 0.6667, 0.6667, 0.3528], ["C", 0.8333, 0.0, 0.3528], ["C", 0.6667, 0.1667, 0.3528], ["C", 0.8333, 0.5, 0.3528], ["C", 0.0, 0.8333, 0.3528], ["C", 0.0, 0.3333, 0.3528], ["H", 0.1667, 0.6667, 0.3302], ["H", 0.3333, 0.0, 0.3302], ["H", 0.1667, 0.1667, 0.3302], ["H", 0.3333, 0.5, 0.3302], ["H", 0.5, 0.8333, 0.3302], ["H", 0.5, 0.3333, 0.3302], ["H", 0.6667, 0.6667, 0.3302], ["H", 0.8333, 0.0, 0.3302], ["H", 0.6667, 0.1667, 0.3302], ["H", 0.8333, 0.5, 0.3302], ["H", 0.0, 0.8333, 0.3302], ["H", 0.0, 0.3333, 0.3302], ["Si", 0.9974, 0.5034, 0.0003], ["Si", 0.168, 0.8369, 0.9993], ["Si", 0.9988, 0.003, 0.0006], ["Si", 0.17, 0.3319, 0.9991], ["Si", 0.3343, 0.6717, 0.9995], ["Si", 0.3295, 0.17, 0.0003], ["Si", 0.505, 0.4991, 0.9998], ["Si", 0.6711, 0.8354, 0.999], ["Si", 0.506, 0.0069, 0.0001], ["Si", 0.6633, 0.3363, 0.0024], ["Si", 0.8374, 0.6658, 0.0009], ["Si", 0.8284, 0.1664, 0.0007], ["C", 0.1666, 0.669, 0.013], ["C", 0.3355, 0.0034, 0.012], ["C", 0.1646, 0.1668, 0.0143], ["C", 0.3363, 0.5029, 0.0116], ["C", 0.5033, 0.8367, 0.0123], ["C", 0.4962, 0.3327, 0.0148], ["C", 0.6695, 0.6681, 0.0125], ["C", 0.8325, 0.0019, 0.0138], ["C", 0.6671, 0.1713, 0.0147], ["C", 0.8326, 0.4998, 0.015], ["C", 0.0015, 0.836, 0.0131], ["C", 0.0017, 0.3351, 0.0111], ["Si", 0.1666, 0.6673, 0.053], ["Si", 0.3337, 0.0006, 0.0527], ["Si", 0.1662, 0.1667, 0.0535], ["Si", 0.3339, 0.5005, 0.0525], ["Si", 0.5008, 0.8339, 0.0528], ["Si", 0.4989, 0.3331, 0.0538], ["Si", 0.6671, 0.667, 0.0529], ["Si", 0.833, 0.0001, 0.0533], ["Si", 0.6666, 0.1673, 0.0539], ["Si", 0.8333, 0.5, 0.054], ["Si", 0.0004, 0.8338, 0.0531], ["Si", 0.0005, 0.3336, 0.0525], ["C", 0.1667, 0.5, 0.0664], ["C", 0.3333, 0.8333, 0.0664], ["C", 0.1667, 1.0, 0.0664], ["C", 0.3333, 0.3333, 0.0664], ["C", 0.5, 0.6667, 0.0664], ["C", 0.5, 0.1667, 0.0664], ["C", 0.6667, 0.5, 0.0664], ["C", 0.8333, 0.8333, 0.0664], ["C", 0.6667, 1.0, 0.0664], ["C", 0.8333, 0.3333, 0.0664], ["C", 0.0, 0.6667, 0.0664], ["C", 0.0, 0.1667, 0.0664], ["Si", 0.1667, 0.5, 0.1064], ["Si", 0.3333, 0.8333, 0.1064], ["Si", 0.1667, 1.0, 0.1064], ["Si", 0.3333, 0.3333, 0.1064], ["Si", 0.5, 0.6667, 0.1064], ["Si", 0.5, 0.1667, 0.1064], ["Si", 0.6667, 0.5, 0.1064], ["Si", 0.8333, 0.8333, 0.1064], ["Si", 0.6667, 1.0, 0.1064], ["Si", 0.8333, 0.3333, 0.1064], ["Si", 0.0, 0.6667, 0.1064], ["Si", 0.0, 0.1667, 0.1064], ["C", 0.1667, 0.6667, 0.1197], ["C", 0.3333, 0.0, 0.1197], ["C", 0.1667, 0.1667, 0.1197], ["C", 0.3333, 0.5, 0.1197], ["C", 0.5, 0.8333, 0.1197], ["C", 0.5, 0.3333, 0.1197], ["C", 0.6667, 0.6667, 0.1197], ["C", 0.8333, 0.0, 0.1197], ["C", 0.6667, 0.1667, 0.1197], ["C", 0.8333, 0.5, 0.1197], ["C", 0.0, 0.8333, 0.1197], ["C", 0.0, 0.3333, 0.1197], ["Si", 0.1667, 0.6667, 0.1596], ["Si", 0.3333, 0.0, 0.1596], ["Si", 0.1667, 0.1667, 0.1596], ["Si", 0.3333, 0.5, 0.1596], ["Si", 0.5, 0.8333, 0.1596], ["Si", 0.5, 0.3333, 0.1596], ["Si", 0.6667, 0.6667, 0.1596], ["Si", 0.8333, 0.0, 0.1596], ["Si", 0.6667, 0.1667, 0.1596], ["Si", 0.8333, 0.5, 0.1596], ["Si", 0.0, 0.8333, 0.1596], ["Si", 0.0, 0.3333, 0.1596], ["C", 1.0, 0.5, 0.1728], ["C", 0.1667, 0.8333, 0.1728], ["C", 0.0, 0.0, 0.1728], ["C", 0.1667, 0.3333, 0.1728], ["C", 0.3333, 0.6667, 0.1728], ["C", 0.3333, 0.1667, 0.1728], ["C", 0.5, 0.5, 0.1728], ["C", 0.6667, 0.8333, 0.1728], ["C", 0.5, 1.0, 0.1728], ["C", 0.6667, 0.3333, 0.1728], ["C", 0.8333, 0.6667, 0.1728], ["C", 0.8333, 0.1667, 0.1728], ["Si", 1.0, 0.5, 0.2128], ["Si", 0.1667, 0.8333, 0.2128], ["Si", 0.0, 0.0, 0.2128], ["Si", 0.1667, 0.3333, 0.2128], ["Si", 0.3333, 0.6667, 0.2128], ["Si", 0.3333, 0.1667, 0.2128], ["Si", 0.5, 0.5, 0.2128], ["Si", 0.6667, 0.8333, 0.2128], ["Si", 0.5, 1.0, 0.2128], ["Si", 0.6667, 0.3333, 0.2128], ["Si", 0.8333, 0.6667, 0.2128], ["Si", 0.8333, 0.1667, 0.2128], ["C", 0.1667, 0.6667, 0.2261], ["C", 0.3333, 0.0, 0.2261], ["C", 0.1667, 0.1667, 0.2261], ["C", 0.3333, 0.5, 0.2261], ["C", 0.5, 0.8333, 0.2261], ["C", 0.5, 0.3333, 0.2261], ["C", 0.6667, 0.6667, 0.2261], ["C", 0.8333, 0.0, 0.2261], ["C", 0.6667, 0.1667, 0.2261], ["C", 0.8333, 0.5, 0.2261], ["C", 0.0, 0.8333, 0.2261], ["C", 0.0, 0.3333, 0.2261], ["H", 0.1667, 0.6667, 0.2487], ["H", 0.3333, 0.0, 0.2487], ["H", 0.1667, 0.1667, 0.2487], ["H", 0.3333, 0.5, 0.2487], ["H", 0.5, 0.8333, 0.2487], ["H", 0.5, 0.3333, 0.2487], ["H", 0.6667, 0.6667, 0.2487], ["H", 0.8333, 0.0, 0.2487], ["H", 0.6667, 0.1667, 0.2487], ["H", 0.8333, 0.5, 0.2487], ["H", 0.0, 0.8333, 0.2487], ["H", 0.0, 0.3333, 0.2487], ["O", 0.967, 0.487, 0.6113], ["O", 0.8687, 0.2743, 0.8931], ["B", 0.7419, 0.4401, 0.757], ["B", 0.4797, 0.0089, 0.7364], ["O", 0.4411, 0.707, 0.9218], ["O", 0.7094, 0.1045, 0.6728], ["O", 0.674, 0.1326, 0.9242], ["O", 0.1599, 0.8245, 0.7384], ["B", 0.5752, 0.3971, 0.9527], ["O", 0.9279, 0.3801, 0.6973], ["O", 0.1657, 0.929, 0.9183], ["O", 0.1697, 0.0315, 0.7591], ["B", 0.378, 0.6, 0.9021], ["O", 0.9796, 0.5155, 0.9661], ["B", 0.6201, 0.1294, 0.6907], ["O", 0.9922, 0.0105, 0.9661], ["O", 0.9606, 0.9831, 0.6133], ["O", 0.3319, 0.6858, 0.9656], ["Ti", 0.566, 0.8799, 0.7861], ["O", 0.2615, 0.2576, 0.9221], ["O", 0.8257, 0.1737, 0.8471], ["O", 0.2981, 0.8155, 0.9275], ["O", 0.1239, 0.8186, 0.6131], ["O", 0.8509, 0.5618, 0.7721], ["O", 0.4499, 0.532, 0.8933], ["B", 0.6106, 0.3139, 0.7982], ["O", 0.5107, 0.3598, 0.653], ["B", 0.3605, 0.6899, 0.6397], ["O", 0.7574, 0.5284, 0.882], ["O", 0.003, 0.3197, 0.6546], ["O", 0.91, 0.8373, 0.9174], ["B", 0.1102, 0.5088, 0.7881], ["O", 0.6507, 0.3439, 0.9678], ["O", 0.5231, 0.4802, 0.9656], ["O", 0.8689, 0.1939, 0.613], ["O", 0.577, 0.0509, 0.7148], ["O", 0.3483, 0.0196, 0.6516], ["O", 0.6102, 0.7361, 0.7778], ["B", 0.7419, 0.5996, 0.8592], ["B", 0.9892, 0.7562, 0.6261], ["O", 0.2102, 0.4701, 0.7897], ["B", 0.7986, 0.1569, 0.9103], ["O", 0.3614, 0.2184, 0.6139], ["O", 0.9757, 0.7217, 0.7021], ["B", 0.2515, 0.251, 0.9507], ["O", 0.776, 0.4026, 0.7315], ["Ti", 0.4237, 0.3544, 0.8994], ["O", 0.1072, 0.6385, 0.7882], ["B", 0.8344, 0.4192, 0.6256], ["O", 0.9936, 0.422, 0.8535], ["B", 0.536, 0.7042, 0.6724], ["Ti", 0.8481, 0.9328, 0.9397], ["O", 0.2236, 0.262, 0.7769], ["B", 0.0427, 0.8984, 0.9039], ["O", 0.6916, 0.8414, 0.9645], ["B", 0.2342, 0.969, 0.745], ["O", 0.7338, 0.0405, 0.7934], ["O", 0.1855, 0.3174, 0.9647], ["B", 0.6377, 0.6769, 0.7146], ["B", 0.0342, 0.8118, 0.6795], ["O", 0.1864, 0.0761, 0.8083], ["O", 0.4454, 0.3039, 0.8637], ["B", 0.1963, 0.1237, 0.7814], ["O", 0.7028, 0.3577, 0.612], ["B", 0.8967, 0.2874, 0.8647], ["Ti", 0.8418, 0.2149, 0.8092], ["B", 0.876, 0.5709, 0.8988], ["O", 0.5937, 0.8506, 0.6733], ["B", 0.908, 0.454, 0.7187], ["O", 0.3762, 0.0483, 0.7372], ["O", 0.4717, 0.9756, 0.6151], ["B", 0.9209, 0.367, 0.6687], ["B", 0.4843, 0.2584, 0.6733], ["O", 0.8301, 0.987, 0.6537], ["B", 0.1521, 0.3177, 0.791], ["O", 0.1665, 0.8456, 0.9651], ["O", 0.6314, 0.5209, 0.841], ["O", 0.8497, 0.0639, 0.9151], ["O", 0.0133, 0.6504, 0.888], ["O", 0.3152, 0.1838, 0.9659], ["B", 0.3809, 0.9273, 0.6386], ["O", 0.1306, 0.3231, 0.6135], ["O", 0.0495, 0.8484, 0.8299], ["B", 0.6644, 0.1057, 0.9523], ["O", 0.5322, 0.0287, 0.9656], ["O", 0.8322, 0.7435, 0.855], ["B", 0.0561, 0.7122, 0.724], ["O", 0.0542, 0.9329, 0.8759], ["O", 0.5034, 0.3059, 0.8153], ["O", 0.5903, 0.6338, 0.6881], ["O", 0.5908, 0.2345, 0.6825], ["O", 0.5543, 0.3663, 0.9251], ["O", 0.972, 0.7574, 0.6541], ["B", 0.3222, 0.8291, 0.8251], ["B", 0.9615, 0.5478, 0.7808], ["B", 0.2098, 0.8641, 0.9375], ["O", 0.2369, 0.7296, 0.845], ["O", 0.4408, 0.8266, 0.8154], ["O", 0.0252, 0.2352, 0.8042], ["O", 0.8405, 0.4133, 0.654], ["B", 0.8977, 0.5656, 0.9529], ["O", 0.4167, 0.6247, 0.6561], ["B", 0.2754, 0.0447, 0.6728], ["O", 0.6975, 0.8579, 0.6132], ["B", 0.5267, 0.375, 0.8406], ["Ti", 0.1271, 0.593, 0.8697], ["O", 0.6386, 0.596, 0.7379], ["B", 0.4546, 0.3506, 0.6272], ["B", 0.8293, 0.942, 0.6269], ["O", 0.9583, 0.4115, 0.7834], ["O", 0.295, 0.9346, 0.8155], ["O", 0.7082, 0.2796, 0.8083], ["O", 0.4975, 0.4789, 0.6128], ["B", 0.6435, 0.7162, 0.7519], ["O", 0.6673, 0.8057, 0.728], ["O", 0.2416, 0.5571, 0.8922], ["B", 0.7113, 0.9796, 0.6674], ["O", 0.8577, 0.5282, 0.926], ["O", 0.3264, 0.648, 0.6125], ["O", 0.6152, 0.3515, 0.77], ["B", 0.001, 0.28, 0.6273], ["O", 0.4869, 0.9244, 0.7571], ["B", 0.1776, 0.9524, 0.8185], ["B", 0.9771, 0.8417, 0.854], ["O", 0.3367, 0.7954, 0.6505], ["O", 0.7952, 0.1515, 0.9666], ["O", 0.8502, 0.6494, 0.9666], ["O", 0.0293, 0.5745, 0.7296], ["O", 0.8604, 0.6804, 0.6114], ["O", 0.1452, 0.948, 0.6836], ["B", 0.3569, 0.7393, 0.9388], ["O", 0.3447, 0.1801, 0.6837]]}, "structure_after_r2scan": {"lattice_angstrom": [[9.228, 5.328, 0.0], [-9.228, 5.328, 0.0], [0.0, 0.0, 47.336]], "sites_fractional": [["Si", 0.9953, 0.4982, 0.5773], ["Si", 0.1593, 0.8305, 0.5787], ["Si", 0.9942, 0.9968, 0.5783], ["Si", 0.1607, 0.3308, 0.579], ["Si", 0.3336, 0.6633, 0.5793], ["Si", 0.3371, 0.1733, 0.5798], ["Si", 0.4996, 0.4946, 0.5793], ["Si", 0.6705, 0.8365, 0.5786], ["Si", 0.4951, 0.9963, 0.5805], ["Si", 0.6724, 0.3363, 0.5778], ["Si", 0.8362, 0.6678, 0.5775], ["Si", 0.8382, 0.1695, 0.5781], ["C", 0.1667, 0.6659, 0.5665], ["C", 0.3302, 0.0001, 0.5674], ["C", 0.1653, 0.1652, 0.5669], ["C", 0.3321, 0.4962, 0.5665], ["C", 0.4999, 0.8323, 0.5666], ["C", 0.5037, 0.3329, 0.5649], ["C", 0.6656, 0.6657, 0.5668], ["C", 0.8331, 0.0019, 0.5644], ["C", 0.6654, 0.1634, 0.5671], ["C", 0.8335, 0.5021, 0.5637], ["C", 0.9988, 0.8348, 0.5642], ["C", 0.9998, 0.3352, 0.5642], ["Si", 0.1666, 0.6663, 0.526], ["Si", 0.3326, 0.0002, 0.5265], ["Si", 0.1663, 0.1661, 0.5263], ["Si", 0.3329, 0.4989, 0.5262], ["Si", 0.5002, 0.8333, 0.5262], ["Si", 0.5008, 0.3332, 0.5256], ["Si", 0.6662, 0.6661, 0.5261], ["Si", 0.8333, 0.0005, 0.5253], ["Si", 0.6661, 0.1654, 0.5263], ["Si", 0.8332, 0.5004, 0.5249], ["Si", 0.9999, 0.8339, 0.5252], ["Si", 0.0001, 0.3337, 0.5251], ["C", 0.1667, 0.5, 0.5126], ["C", 0.3333, 0.8333, 0.5126], ["C", 0.1667, 1.0, 0.5126], ["C", 0.3333, 0.3333, 0.5126], ["C", 0.5, 0.6667, 0.5126], ["C", 0.5, 0.1667, 0.5126], ["C", 0.6667, 0.5, 0.5126], ["C", 0.8333, 0.8333, 0.5126], ["C", 0.6667, 1.0, 0.5126], ["C", 0.8333, 0.3333, 0.5126], ["C", 0.0, 0.6667, 0.5126], ["C", 0.0, 0.1667, 0.5126], ["Si", 0.1667, 0.5, 0.4725], ["Si", 0.3333, 0.8333, 0.4725], ["Si", 0.1667, 1.0, 0.4725], ["Si", 0.3333, 0.3333, 0.4725], ["Si", 0.5, 0.6667, 0.4725], ["Si", 0.5, 0.1667, 0.4725], ["Si", 0.6667, 0.5, 0.4725], ["Si", 0.8333, 0.8333, 0.4725], ["Si", 0.6667, 1.0, 0.4725], ["Si", 0.8333, 0.3333, 0.4725], ["Si", 0.0, 0.6667, 0.4725], ["Si", 0.0, 0.1667, 0.4725], ["C", 0.1667, 0.6667, 0.4592], ["C", 0.3333, 0.0, 0.4592], ["C", 0.1667, 0.1667, 0.4592], ["C", 0.3333, 0.5, 0.4592], ["C", 0.5, 0.8333, 0.4592], ["C", 0.5, 0.3333, 0.4592], ["C", 0.6667, 0.6667, 0.4592], ["C", 0.8333, 0.0, 0.4592], ["C", 0.6667, 0.1667, 0.4592], ["C", 0.8333, 0.5, 0.4592], ["C", 0.0, 0.8333, 0.4592], ["C", 0.0, 0.3333, 0.4592], ["Si", 0.1667, 0.6667, 0.4193], ["Si", 0.3333, 0.0, 0.4193], ["Si", 0.1667, 0.1667, 0.4193], ["Si", 0.3333, 0.5, 0.4193], ["Si", 0.5, 0.8333, 0.4193], ["Si", 0.5, 0.3333, 0.4193], ["Si", 0.6667, 0.6667, 0.4193], ["Si", 0.8333, 0.0, 0.4193], ["Si", 0.6667, 0.1667, 0.4193], ["Si", 0.8333, 0.5, 0.4193], ["Si", 0.0, 0.8333, 0.4193], ["Si", 0.0, 0.3333, 0.4193], ["C", 1.0, 0.5, 0.4062], ["C", 0.1667, 0.8333, 0.4062], ["C", 0.0, 0.0, 0.4062], ["C", 0.1667, 0.3333, 0.4062], ["C", 0.3333, 0.6667, 0.4062], ["C", 0.3333, 0.1667, 0.4062], ["C", 0.5, 0.5, 0.4062], ["C", 0.6667, 0.8333, 0.4062], ["C", 0.5, 1.0, 0.4062], ["C", 0.6667, 0.3333, 0.4062], ["C", 0.8333, 0.6667, 0.4062], ["C", 0.8333, 0.1667, 0.4062], ["Si", 1.0, 0.5, 0.3662], ["Si", 0.1667, 0.8333, 0.3662], ["Si", 0.0, 0.0, 0.3662], ["Si", 0.1667, 0.3333, 0.3662], ["Si", 0.3333, 0.6667, 0.3662], ["Si", 0.3333, 0.1667, 0.3662], ["Si", 0.5, 0.5, 0.3662], ["Si", 0.6667, 0.8333, 0.3662], ["Si", 0.5, 1.0, 0.3662], ["Si", 0.6667, 0.3333, 0.3662], ["Si", 0.8333, 0.6667, 0.3662], ["Si", 0.8333, 0.1667, 0.3662], ["C", 0.1667, 0.6667, 0.3528], ["C", 0.3333, 0.0, 0.3528], ["C", 0.1667, 0.1667, 0.3528], ["C", 0.3333, 0.5, 0.3528], ["C", 0.5, 0.8333, 0.3528], ["C", 0.5, 0.3333, 0.3528], ["C", 0.6667, 0.6667, 0.3528], ["C", 0.8333, 0.0, 0.3528], ["C", 0.6667, 0.1667, 0.3528], ["C", 0.8333, 0.5, 0.3528], ["C", 0.0, 0.8333, 0.3528], ["C", 0.0, 0.3333, 0.3528], ["H", 0.1667, 0.6667, 0.3302], ["H", 0.3333, 0.0, 0.3302], ["H", 0.1667, 0.1667, 0.3302], ["H", 0.3333, 0.5, 0.3302], ["H", 0.5, 0.8333, 0.3302], ["H", 0.5, 0.3333, 0.3302], ["H", 0.6667, 0.6667, 0.3302], ["H", 0.8333, 0.0, 0.3302], ["H", 0.6667, 0.1667, 0.3302], ["H", 0.8333, 0.5, 0.3302], ["H", 0.0, 0.8333, 0.3302], ["H", 0.0, 0.3333, 0.3302], ["Si", 0.9974, 0.5017, 0.0003], ["Si", 0.1686, 0.835, 0.9993], ["Si", 0.9984, 0.0004, 0.0006], ["Si", 0.1692, 0.3302, 0.9992], ["Si", 0.3339, 0.6689, 0.9996], ["Si", 0.3291, 0.1679, 0.0006], ["Si", 0.5046, 0.4972, 0.9998], ["Si", 0.6704, 0.833, 0.9992], ["Si", 0.5054, 0.0045, 0.0002], ["Si", 0.6633, 0.3342, 0.0025], ["Si", 0.8373, 0.6641, 0.001], ["Si", 0.8282, 0.1651, 0.0008], ["C", 0.1667, 0.6673, 0.0129], ["C", 0.3354, 0.0018, 0.012], ["C", 0.1638, 0.1649, 0.0143], ["C", 0.3359, 0.5009, 0.0116], ["C", 0.5025, 0.8344, 0.0123], ["C", 0.4961, 0.331, 0.0148], ["C", 0.6692, 0.6662, 0.0126], ["C", 0.8324, 0.0004, 0.0136], ["C", 0.6666, 0.1694, 0.0147], ["C", 0.8324, 0.4982, 0.015], ["C", 0.0018, 0.8343, 0.013], ["C", 0.0013, 0.3337, 0.0112], ["Si", 0.1665, 0.6669, 0.0529], ["Si", 0.3338, 0.0004, 0.0527], ["Si", 0.1659, 0.1662, 0.0535], ["Si", 0.334, 0.5, 0.0525], ["Si", 0.5007, 0.8335, 0.0527], ["Si", 0.4988, 0.3327, 0.0538], ["Si", 0.667, 0.6665, 0.0529], ["Si", 0.833, 0.9998, 0.0532], ["Si", 0.6664, 0.1671, 0.0538], ["Si", 0.8331, 0.4996, 0.0539], ["Si", 0.0004, 0.8335, 0.053], ["Si", 0.0004, 0.3333, 0.0525], ["C", 0.1667, 0.5, 0.0664], ["C", 0.3333, 0.8333, 0.0664], ["C", 0.1667, 1.0, 0.0664], ["C", 0.3333, 0.3333, 0.0664], ["C", 0.5, 0.6667, 0.0664], ["C", 0.5, 0.1667, 0.0664], ["C", 0.6667, 0.5, 0.0664], ["C", 0.8333, 0.8333, 0.0664], ["C", 0.6667, 1.0, 0.0664], ["C", 0.8333, 0.3333, 0.0664], ["C", 0.0, 0.6667, 0.0664], ["C", 0.0, 0.1667, 0.0664], ["Si", 0.1667, 0.5, 0.1064], ["Si", 0.3333, 0.8333, 0.1064], ["Si", 0.1667, 1.0, 0.1064], ["Si", 0.3333, 0.3333, 0.1064], ["Si", 0.5, 0.6667, 0.1064], ["Si", 0.5, 0.1667, 0.1064], ["Si", 0.6667, 0.5, 0.1064], ["Si", 0.8333, 0.8333, 0.1064], ["Si", 0.6667, 1.0, 0.1064], ["Si", 0.8333, 0.3333, 0.1064], ["Si", 0.0, 0.6667, 0.1064], ["Si", 0.0, 0.1667, 0.1064], ["C", 0.1667, 0.6667, 0.1197], ["C", 0.3333, 0.0, 0.1197], ["C", 0.1667, 0.1667, 0.1197], ["C", 0.3333, 0.5, 0.1197], ["C", 0.5, 0.8333, 0.1197], ["C", 0.5, 0.3333, 0.1197], ["C", 0.6667, 0.6667, 0.1197], ["C", 0.8333, 0.0, 0.1197], ["C", 0.6667, 0.1667, 0.1197], ["C", 0.8333, 0.5, 0.1197], ["C", 0.0, 0.8333, 0.1197], ["C", 0.0, 0.3333, 0.1197], ["Si", 0.1667, 0.6667, 0.1596], ["Si", 0.3333, 0.0, 0.1596], ["Si", 0.1667, 0.1667, 0.1596], ["Si", 0.3333, 0.5, 0.1596], ["Si", 0.5, 0.8333, 0.1596], ["Si", 0.5, 0.3333, 0.1596], ["Si", 0.6667, 0.6667, 0.1596], ["Si", 0.8333, 0.0, 0.1596], ["Si", 0.6667, 0.1667, 0.1596], ["Si", 0.8333, 0.5, 0.1596], ["Si", 0.0, 0.8333, 0.1596], ["Si", 0.0, 0.3333, 0.1596], ["C", 1.0, 0.5, 0.1728], ["C", 0.1667, 0.8333, 0.1728], ["C", 0.0, 0.0, 0.1728], ["C", 0.1667, 0.3333, 0.1728], ["C", 0.3333, 0.6667, 0.1728], ["C", 0.3333, 0.1667, 0.1728], ["C", 0.5, 0.5, 0.1728], ["C", 0.6667, 0.8333, 0.1728], ["C", 0.5, 1.0, 0.1728], ["C", 0.6667, 0.3333, 0.1728], ["C", 0.8333, 0.6667, 0.1728], ["C", 0.8333, 0.1667, 0.1728], ["Si", 1.0, 0.5, 0.2128], ["Si", 0.1667, 0.8333, 0.2128], ["Si", 0.0, 0.0, 0.2128], ["Si", 0.1667, 0.3333, 0.2128], ["Si", 0.3333, 0.6667, 0.2128], ["Si", 0.3333, 0.1667, 0.2128], ["Si", 0.5, 0.5, 0.2128], ["Si", 0.6667, 0.8333, 0.2128], ["Si", 0.5, 1.0, 0.2128], ["Si", 0.6667, 0.3333, 0.2128], ["Si", 0.8333, 0.6667, 0.2128], ["Si", 0.8333, 0.1667, 0.2128], ["C", 0.1667, 0.6667, 0.2261], ["C", 0.3333, 0.0, 0.2261], ["C", 0.1667, 0.1667, 0.2261], ["C", 0.3333, 0.5, 0.2261], ["C", 0.5, 0.8333, 0.2261], ["C", 0.5, 0.3333, 0.2261], ["C", 0.6667, 0.6667, 0.2261], ["C", 0.8333, 0.0, 0.2261], ["C", 0.6667, 0.1667, 0.2261], ["C", 0.8333, 0.5, 0.2261], ["C", 0.0, 0.8333, 0.2261], ["C", 0.0, 0.3333, 0.2261], ["H", 0.1667, 0.6667, 0.2487], ["H", 0.3333, 0.0, 0.2487], ["H", 0.1667, 0.1667, 0.2487], ["H", 0.3333, 0.5, 0.2487], ["H", 0.5, 0.8333, 0.2487], ["H", 0.5, 0.3333, 0.2487], ["H", 0.6667, 0.6667, 0.2487], ["H", 0.8333, 0.0, 0.2487], ["H", 0.6667, 0.1667, 0.2487], ["H", 0.8333, 0.5, 0.2487], ["H", 0.0, 0.8333, 0.2487], ["H", 0.0, 0.3333, 0.2487], ["O", 0.9662, 0.4819, 0.6117], ["O", 0.8731, 0.2612, 0.8937], ["B", 0.7369, 0.3886, 0.7603], ["B", 0.4941, 0.98, 0.7357], ["O", 0.4393, 0.694, 0.9218], ["O", 0.6942, 0.0754, 0.6704], ["O", 0.6744, 0.1199, 0.9242], ["O", 0.1616, 0.7789, 0.7388], ["B", 0.5723, 0.3911, 0.953], ["O", 0.9098, 0.3445, 0.6971], ["O", 0.1541, 0.9067, 0.9176], ["O", 0.1798, 0.9917, 0.7581], ["B", 0.377, 0.5826, 0.9031], ["O", 0.9784, 0.513, 0.966], ["B", 0.6211, 0.1097, 0.6905], ["O", 0.9914, 0.0028, 0.9659], ["O", 0.9622, 0.9787, 0.6128], ["O", 0.3316, 0.6777, 0.9656], ["Ti", 0.5761, 0.8501, 0.7862], ["O", 0.2539, 0.2472, 0.9224], ["O", 0.8401, 0.1352, 0.8504], ["O", 0.2942, 0.8015, 0.9271], ["O", 0.1262, 0.8133, 0.613], ["O", 0.8456, 0.5108, 0.7751], ["O", 0.4523, 0.5188, 0.8935], ["B", 0.6155, 0.2668, 0.8029], ["O", 0.5086, 0.3426, 0.6535], ["B", 0.386, 0.6955, 0.64], ["O", 0.7553, 0.4827, 0.8806], ["O", 0.0008, 0.3063, 0.6545], ["O", 0.9006, 0.8193, 0.9164], ["B", 0.1103, 0.4627, 0.7883], ["O", 0.6508, 0.3412, 0.968], ["O", 0.5223, 0.4762, 0.9656], ["O", 0.8696, 0.1872, 0.6127], ["O", 0.6011, 0.043, 0.716], ["O", 0.3394, 0.0046, 0.6514], ["O", 0.6242, 0.707, 0.7803], ["B", 0.735, 0.5522, 0.8581], ["B", 0.9923, 0.7514, 0.6262], ["O", 0.2119, 0.4262, 0.7894], ["B", 0.8001, 0.1436, 0.9111], ["O", 0.3609, 0.2101, 0.6138], ["O", 0.9983, 0.6786, 0.6992], ["B", 0.2471, 0.2448, 0.9511], ["O", 0.7657, 0.3587, 0.7336], ["Ti", 0.4157, 0.3373, 0.8999], ["O", 0.1054, 0.5909, 0.789], ["B", 0.8334, 0.4116, 0.6257], ["O", 0.0025, 0.3864, 0.8524], ["B", 0.5427, 0.6825, 0.6754], ["Ti", 0.8464, 0.917, 0.9401], ["O", 0.2232, 0.2165, 0.7769], ["B", 0.031, 0.8714, 0.9027], ["O", 0.6897, 0.8357, 0.9646], ["B", 0.2394, 0.9248, 0.7439], ["O", 0.737, 0.0134, 0.7951], ["O", 0.1833, 0.3134, 0.9649], ["B", 0.6288, 0.6314, 0.7179], ["B", 0.0464, 0.7872, 0.6797], ["O", 0.1779, 0.0242, 0.8074], ["O", 0.4258, 0.2678, 0.8653], ["B", 0.197, 0.0779, 0.7808], ["O", 0.7025, 0.3534, 0.612], ["B", 0.9057, 0.2579, 0.8659], ["Ti", 0.8525, 0.1814, 0.8126], ["B", 0.8723, 0.5378, 0.8983], ["O", 0.6183, 0.828, 0.6792], ["B", 0.8957, 0.4122, 0.72], ["O", 0.379, 0.0014, 0.7346], ["O", 0.4778, 0.9829, 0.6147], ["B", 0.9149, 0.3482, 0.6684], ["B", 0.4808, 0.2399, 0.6736], ["O", 0.8335, 0.9741, 0.6537], ["B", 0.1549, 0.274, 0.7916], ["O", 0.1707, 0.8421, 0.9651], ["O", 0.6189, 0.473, 0.8412], ["O", 0.8513, 0.0516, 0.9161], ["O", 0.0101, 0.6117, 0.8876], ["O", 0.3139, 0.1809, 0.9661], ["B", 0.3949, 0.9301, 0.6388], ["O", 0.1317, 0.3203, 0.6133], ["O", 0.0489, 0.798, 0.8299], ["B", 0.6642, 0.0992, 0.9525], ["O", 0.5317, 0.0235, 0.9657], ["O", 0.826, 0.6954, 0.8532], ["B", 0.0631, 0.668, 0.7235], ["O", 0.0418, 0.8919, 0.8741], ["O", 0.5, 0.2462, 0.8192], ["O", 0.5664, 0.5915, 0.6923], ["O", 0.5836, 0.2098, 0.683], ["O", 0.5478, 0.3547, 0.9255], ["O", 0.9792, 0.7515, 0.6544], ["B", 0.3258, 0.789, 0.8244], ["B", 0.9596, 0.499, 0.7822], ["B", 0.206, 0.8507, 0.9372], ["O", 0.2449, 0.6927, 0.8451], ["O", 0.4463, 0.7897, 0.8148], ["O", 0.0326, 0.1953, 0.8064], ["O", 0.8372, 0.3984, 0.6541], ["B", 0.895, 0.5615, 0.953], ["O", 0.436, 0.6217, 0.6555], ["B", 0.2738, 0.027, 0.6743], ["O", 0.6982, 0.8579, 0.613], ["B", 0.5146, 0.3273, 0.8425], ["Ti", 0.1277, 0.5594, 0.8696], ["O", 0.6147, 0.5434, 0.7412], ["B", 0.455, 0.34, 0.6275], ["B", 0.8317, 0.9374, 0.6264], ["O", 0.9589, 0.3636, 0.7839], ["O", 0.2925, 0.8882, 0.8138], ["O", 0.7247, 0.2546, 0.8145], ["O", 0.4987, 0.4697, 0.6135], ["B", 0.6516, 0.6765, 0.7547], ["O", 0.6956, 0.7679, 0.7307], ["O", 0.236, 0.5291, 0.8948], ["B", 0.7136, 0.9582, 0.6683], ["O", 0.8508, 0.5229, 0.9263], ["O", 0.3362, 0.6531, 0.6133], ["O", 0.6156, 0.2934, 0.7742], ["B", 0.0013, 0.2727, 0.6269], ["O", 0.5029, 0.8931, 0.756], ["B", 0.1732, 0.9026, 0.8176], ["B", 0.9703, 0.795, 0.8528], ["O", 0.3783, 0.8084, 0.6519], ["O", 0.795, 0.1508, 0.9668], ["O", 0.8506, 0.6481, 0.9667], ["O", 0.0184, 0.5285, 0.7317], ["O", 0.8626, 0.679, 0.6117], ["O", 0.1511, 0.9232, 0.6868], ["B", 0.3548, 0.7275, 0.9386], ["O", 0.3419, 0.163, 0.6846]]}, "definitions": "The barrier for holes is the channel's valence edge less the insulator's, and that for electrons is the insulator's conduction edge less the channel's. By our own rule, the glass's valence edge passes over one filled level for every 20 anions, which in oxides usually puts it 0.2 to 0.7 eV under the highest, and with nitrogen can put it further. Its conduction edge passes over up to as many empty levels that are spread over fewer than ten atoms.", "run_times": ["r²SCAN and HSE06 on the channel's crystal (8 atoms): 8 s on 16 vCPUs (Intel Xeon).", "melt, quench and vibrations of the glass with PET-MAD, 6 runs (130 atoms): 2,050 to 2,421 s each on 4 vCPUs (Intel Xeon).", "r²SCAN relaxation of the glass in the DFT code, 6 runs (130 atoms): 234 to 874 s each on 16 vCPUs (AMD EPYC).", "levels of the glass in the DFT code, once with HSE06 and twice with dielectric-dependent PBE0, 6 runs (130 atoms): 256 to 439 s each on 16 vCPUs (AMD EPYC).", "melt and quench of the insulator on the channel with PET-MAD, 10 runs (300 atoms): 1,694 to 3,412 s each on 16 vCPUs (AMD EPYC).", "r²SCAN relaxation of the stack in the DFT code, 10 runs (396 atoms): 283 to 618 s each on 16 vCPUs (Intel Xeon)."]}